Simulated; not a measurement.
{"formula": "Ca4SbNTe", "space_group": "Cmcm", "property": "Mössbauer parameters", "of": {"nucleus": "121Sb"}, "method": {"name": "r²SCAN+rVV10", "program": "dft", "known_error": "In our tests its isomer shifts missed 16 measured ones by 0.5 mm/s on average, and its quadrupole couplings missed 83 measured ones of various elements, three of them Sb's, by 10% in the median."}, "notes": ["The parameters are for atoms at rest. Velocities are for the γ ray of 37.13 keV. The coupling is eQVzz, for the ground level's tabulated quadrupole moment Q of −543 mb (Stone, IAEA, INDC(NDS)-0833, 2021).", "The isomer shift is against InSb, from the density at the nucleus by a straight line that is fitted to the measured shifts of 16 sites. In our tests that line put InSb itself at +0.47 mm/s, and not at zero. How well it ranks similar crystals hasn't been tested.", "Spin–orbit coupling is left out, which can move the gradients at and beside Sb and Te. In our tests it moved some heavy elements' by next to nothing, and Bi's in Bi₂Se₃ by over half.", "The remaining notes are on the crystal's structure and ground state.", "Without spin–orbit coupling, a narrow gap in r²SCAN+rVV10 of a compound of Sb, Te, Hg or Tl can be too wide as well as too narrow.", "With spin–orbit coupling a gap in r²SCAN+rVV10 is usually too narrow, so it needn't be nearer the real one than the gap without."], "values": {"sites": {"Sb": {"isomer_shift_mm_per_s": 1.79, "quadrupole_coupling_mm_per_s": 2.52, "Vzz_1e21_V_per_m2": -5.74, "asymmetry": 0.2, "Vzz_axis": "along b (towards a neighbouring Ca)"}}}, "structure": {"cell": {"a": 6.736, "b": 15.875, "c": 6.74}, "sites": [["Ca", "4c", 0, 0.0919, 0.25], ["Ca", "4c", 0, 0.403, 0.25], ["Ca", "8d", 0.25, 0.25, 0], ["Sb", "4c", 0, 0.8916, 0.25], ["N", "4c", 0, 0.2513, 0.25], ["Te", "4c", 0, 0.606, 0.25]], "relaxed_in": "r²SCAN+rVV10", "starting_structure": "a calculated one from the Alexandria database"}, "ground_state": {"method": "r²SCAN+rVV10", "program": "dft", "energy_above_hull_meV_per_atom": 26, "magnetic_order": "none"}, "notes_on_the_results": {"notes": ["By Löwdin's projections, Sb's valence shell holds 1.56 s and 4.30 p electrons, of which the p orbital along the axis of Vzz holds 1.46 electrons, and the two across it 1.42 each on average. These counts move charge from anions to cations, so they compare only between sites with like neighbours, and to about 0.03 electron. In our tests an imbalance of under 0.2 electron followed the gradient poorly. In a few test crystals an s electron was worth about −19 mm/s of shift, and a p electron +1."]}, "run_times": {"this_property": ["r²SCAN+rVV10 single point with electric field gradients (14 atoms, 120 k-points): 21 s on 4 vCPUs (AMD EPYC).", "r²SCAN+rVV10 single point (14 atoms, 120 k-points): 26 s on 4 vCPUs (AMD EPYC).", "Together these used 3.1 vCPU-minutes."]}}